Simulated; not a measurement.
{"formula": "C14H36Cd2Cl8N6", "space_group": "P-1", "property": "Bader charges", "method": {"name": "r²SCAN+rVV10, with Bader's analysis of the density", "program": "our DFT code", "known_error": "In our tests on over 100 crystals, our DFT code's and VASP's mean charges of an element differed by 0.01 e in the median, and by about 0.3 e at most, in perchlorates, where our DFT code's match a calculation with all the electrons."}, "notes": ["Sites are numbered by element in the order of the structure's list, and are given only where an element's atoms differ by 0.05 e or more.", "A Bader charge is not an oxidation state: in a salt it's usually smaller, and in an alloy it also counts how the atoms share the space.", "Our own script averages the atoms' charges, and gives any maximum of the density on a bond between two like atoms of a non-metal or metalloid to those atoms.", "The remaining notes are on the crystal's structure and ground state.", "In a crystal of molecules, the gap in r²SCAN+rVV10 was typically 35 to 45% narrower than by G₀W₀ in our tests."], "values": {"mean_charges_e": {"N": -1.09, "H": 0.16, "Cd": 1.14, "C": 0.3, "Cl": -0.69}, "charges_of_unlike_sites_e": {"H1": 0.06, "H2": 0.47, "H3": 0.1, "H4": 0.48, "H5": 0.07, "H6": 0.02, "H7": 0.04, "H8": 0.02, "H9": 0.09, "H10": 0.08, "H11": 0.11, "H12": 0.47, "H13": 0.11, "H14": 0.05, "H15": 0.08, "H16": 0.04, "H17": 0.48, "H18": 0.09, "C1": 0.33, "C2": 0.27, "C3": 0.35, "C4": 0.25, "C5": 0.26, "C6": 0.36, "C7": 0.25}, "mean_basin_volumes_Å3": {"N": 9.8, "H": 5.3, "Cd": 19.5, "C": 7.6, "Cl": 33.2}}, "structure": {"cell": {"a": 8.293, "b": 9.305, "c": 9.416, "alpha": 94.39, "beta": 102.26, "gamma": 91.18}, "sites": [["N", "2i", 0.0179, 0.306, 0.2769], ["N", "2i", 0.1513, 0.9256, 0.6538], ["N", "2i", 0.3476, 0.6784, 0.7029], ["H", "2i", 0.0158, 0.0594, 0.7778], ["H", "2i", 0.0195, 0.7032, 0.6262], ["H", "2i", 0.0613, 0.5491, 0.8818], ["H", "2i", 0.1178, 0.3774, 0.2988], ["H", "2i", 0.1019, 0.1661, 0.1244], ["H", "2i", 0.1232, 0.1263, 0.5597], ["H", "2i", 0.1586, 0.9488, 0.8778], ["H", "2i", 0.1585, 0.9741, 0.4458], ["H", "2i", 0.1588, 0.7209, 0.9214], ["H", "2i", 0.1824, 0.1402, 0.3095], ["H", "2i", 0.2179, 0.4831, 0.6945], ["H", "2i", 0.2711, 0.6963, 0.6041], ["H", "2i", 0.3479, 0.5373, 0.8664], ["H", "2i", 0.3712, 0.0457, 0.7641], ["H", "2i", 0.3764, 0.8219, 0.8932], ["H", "2i", 0.3812, 0.9445, 0.6012], ["H", "2i", 0.4479, 0.628, 0.6767], ["H", "2i", 0.4597, 0.1718, 0.1979], ["Cd", "2i", 0.341, 0.6708, 0.2855], ["C", "2i", 0.0683, 0.9523, 0.7754], ["C", "2i", 0.0706, 0.1603, 0.2305], ["C", "2i", 0.0922, 0.0108, 0.5298], ["C", "2i", 0.117, 0.6356, 0.8347], ["C", "2i", 0.2586, 0.574, 0.7752], ["C", "2i", 0.3308, 0.9431, 0.6995], ["C", "2i", 0.4065, 0.821, 0.7861], ["Cl", "2i", 0.0937, 0.6411, 0.3973], ["Cl", "2i", 0.2938, 0.8847, 0.1491], ["Cl", "2i", 0.3063, 0.4415, 0.1278], ["Cl", "2i", 0.4046, 0.3162, 0.5229]], "relaxed_in": "r²SCAN+rVV10", "starting_structure": "a measured one from the Crystallography Open Database"}, "ground_state": {"method": "r²SCAN+rVV10", "program": "our DFT code", "energy_above_hull_meV_per_atom": 138, "magnetic_order": "none"}, "notes_on_the_results": {"notes": ["The basins leave out 7% of the cell, where the density is under 0.001 electrons per bohr³."]}, "run_times": {"this_property": ["Our DFT code, r²SCAN+rVV10 single point with Bader charges (66 atoms, 60 k-points): 33 s on 16 vCPUs (AMD EPYC)."]}}